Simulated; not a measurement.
{"title": "A matched pair for the selective deposition of Mo: Mo(CO)₆, with no inhibitor, on Mo(110) and on ZnO", "precursor": "Mo(CO)₆ [hexacarbonylmolybdenum]", "co-reactant": "H₂ [hydrogen]", "series": ["Selective deposition: each precursor, with no inhibitor, on two surfaces. The first is bare Mo(110), and the second is hydroxylated wurtzite ZnO(0001), with 5.6 bridging OH per nm²", "Selective deposition: Mo(CO)₆ [hexacarbonylmolybdenum], with no inhibitor, on two surfaces. The first is bare Mo(110), and the second is each member in turn"], "method": "Plane-wave PAW DFT, on periodic slabs. Learned potentials quenched any glass and proposed the poses and paths, and r²SCAN+rVV10 refined the lowest, so it gives the structures, bond lengths and charges. The other functionals' energies are single points on those structures, with hybrids only where the slab has a gap. A lower pose or path may exist, and only a few sorts of first reaction were searched.", "known_errors": "Such calculations failed our test of whether they predict a measured selectivity. A kinetic rule, which we fixed beforehand, turned their energies into a call of growth on one surface, on the other, or with no selectivity. It was right for 22 of 50 published cases (44%), where always saying “no selectivity” is right for 25. Of the 25 selective cases it got 6 and had 3 backwards, and it called 9 of the other 25 selective. Where all the functionals agreed it was right for 19 of 38. On 24 further cases it got 11, as does that same guess. This tests the slabs, the energies and that rule together, and says nothing of any one energy's accuracy. The simpler comparisons of rates that are given here weren't tested themselves, and neither they nor the methods' agreement should be read as a forecast of whether or where a film grows. Each surface is one small, ideal patch, which is taken to stay as it is. A rate is that of the most reactive site that was found, however scarce, so a face with few such sites can seem as reactive as one with many. Steps, grain boundaries, dirt, later reactions, the precursor's decomposition in the gas and the growth of nuclei are left out, so a ratio of first steps' rates isn't a film's selectivity. This method's transition states missed our check against measurements: r²SCAN+rVV10 put 18 of 19, mostly of small molecules on silicon and metals, lower against the gas than experiments do, and was off by 0.38 eV on average (76% of their mean size, or 3.7 decades in a rate at 250 °C), and rev-vdW-DF2 by 0.30 eV (59%). A second check judged r²SCAN+rVV10's mean errors by pass marks that we fixed beforehand. Its measurements are mostly of small molecules, and its desorptions mostly of weakly bound ones, near 200 K. The 55 free-energy barriers to desorption from metals were 22% off, mostly too high, which passes, but is no better than guessing one value for all (rev-vdW-DF2 was 30% off, mostly too low, and misses). Without Au and Ag r²SCAN+rVV10's error is 32%, which would miss. The 31 on bare oxides and graphite were 18% off, which passes (rev-vdW-DF2 was 29% off, and misses). The 20 prefactors of desorption were 1.5 decades off, mostly too high, which only just passes, but is no better than guessing one value for all. The 16 free-energy barriers to a first reaction on metals were 26% off, mostly too low, which misses (rev-vdW-DF2 was 26% off, mostly too low, and misses). The 14 free-energy barriers to a layer's decomposition on metals were 51% off, mostly too high, which misses, and is no better than guessing one value for all (rev-vdW-DF2 was 50% off, and misses). The worst was four times too high, in a perfect layer that left its fragments no free site, and 3 more layers gave no value. The 10 chances that a precursor reacts at a collision were 4.2 decades off, too high in 8, which misses, and is no better than guessing one value for all (rev-vdW-DF2 was 4.0 decades off, too high in 8, and misses). About half of those references are our estimates from the dose that saturates a face, whereas the calculation is for its best site. The 12 chances that H₂ or CH₄ reacts at a collision with a metal were 1.6 decades off, too high in 12, which passes (rev-vdW-DF2 was 1.0 decades off, too high in 10, and passes). The 43 full layers' densities were 27% off, which misses. On metals the outcome was right for 42 of 43 molecules that react on heating, and 18 of 27 that leave whole, which misses. Another 5 of its slowest cases hadn't ended. No rate was checked for a precursor of Mo, Ru or Hf, on a native oxide, or for any precursor on a layer.", "definitions": "Energies are electronic ones, in eV, with no zero-point term. A binding energy, a top and a reaction energy count from the surface and the molecule apart, and are negative where they lie lower. A reaction's top is its highest saddle, or what stands in for one, and its products may lie higher still. Its barrier is that top above the whole molecule's bound state, as it's given. No barrier was searched between that state and the gas or a path's start, so the desorption barrier is taken as the binding's size. A reaction's values are those of the site where its path was followed, and its product may lie lower at another. A table of the fastest reaction's rates takes each method's own fastest at each temperature. A star marks what is bound to the surface, and ·H a molecule or ligand that has taken up a hydrogen.", "rates": {"about": "Rates are by transition-state theory, from each named method's energies on r²SCAN+rVV10's structures, with a value for each temperature. The spread is the range of the methods' logarithms. rev-vdW-DF2 and optB88-vdW are close kin, so their agreement shows little. Gases are ideal, with their translation, rigid rotation, symmetry number and spin. Calculated vibrations are r²SCAN+rVV10's harmonic ones, of the whole molecule and of the surface's light atoms that it engages. A small imaginary one counts as real, and any under 50 cm⁻¹ is raised to that. Every site is taken to cover 0.2 nm², to match the calculated one, to ignore its neighbours and to trap each molecule that strikes it while it's empty. Desorption follows from that by detailed balance. “At once” marks a constant over kT/h, about 10¹³ s⁻¹, where this theory fails and no spread is given. A reaction's rate is how fast an unreacted site is converted for good, if that were its only reaction. A product can fall back until its by-product leaves, or until a further step uses it up, which is assumed to take a second. Only the time that a site spends unreacted is counted, so a rate can exceed that step's. An H atom that splits off an arriving molecule on a metal is assumed not to return. The rate includes the wait for a molecule, so it can't exceed the collisions, and methods that all reach that limit may still differ on the barrier. Tunnelling, other conformers and a weakly bound molecule's free gliding are left out, so the spread isn't the whole error. These are single steps on an ideal face, and not rates of growth.", "celsius": [150, 250, 350], "pressures_Pa": {"precursor": 10, "co-reactant": 100}}, "surfaces": {"Mo(110)": {"is": "bare Mo(110)", "work_function_eV": {"r²SCAN+rVV10": 4.74}}, "ZnO": {"is": "hydroxylated wurtzite ZnO(0001), with 5.6 bridging OH per nm²", "note": "The slab is undoped, so the field of the crystal's spontaneous polarisation isn't screened by carriers.", "slab's_band_edges_from_the_vacuum_eV": {"r²SCAN+rVV10": {"highest_filled": -4.23, "lowest_empty": -2.67}, "HSE06-D3(BJ)": {"highest_filled": -4.99, "lowest_empty": -2.13}}}}, "precursor_on_the_clean_surfaces": {"Mo(110)": {"cell": "1.12 nm², 64 atoms before the gas, 3×3 k-points and 540 eV", "doubts": ["Some of these results are doubtful; see the notes after them."], "whole_molecule": {"held_by": "9 bonds between its C and the face's Mo, 4 bonds between its Mo and the face's Mo and 5 bonds between its O and the face's Mo", "shortest_distances_Å": {"its C to the face's Mo": 2.02, "its Mo to the face's Mo": 2.69, "its O to the face's Mo": 2.12}, "its_most_stretched_bond": "Mo–C, by 22%", "bader_charge_of_the_bound_molecule_e": -3.18, "binding_energy_eV": {"r²SCAN+rVV10": -5.35, "rev-vdW-DF2": -4.77, "optB88-vdW": -4.51, "spread": "0.84 eV (16%)"}, "vibrations": "calculated", "desorption": {"log10_prefactor_per_second_at_250_C": 20.0, "log10_rate_constant_per_second": {"r²SCAN+rVV10": [-44.3, -32.0, -23.7], "rev-vdW-DF2": [-37.4, -26.4, -19.0], "optB88-vdW": [-34.3, -23.9, -16.9], "spread": [10.0, 8.1, 6.8]}}}, "fastest_reaction_by_r²SCAN+rVV10_at_250_C": {"equation": "Mo(CO)₆ → Mo(CO)₅* + CO*", "doubts": ["Some of these results are doubtful; see the notes after them."], "sort": "scission of its Mo–CO bond", "lengths_at_its_top_Å": {"Mo–C, parting": 2.7}, "bader_charge_of_the_gas's_atoms_at_its_end_e": -3.06, "barrier_eV": {"r²SCAN+rVV10": 0.04, "rev-vdW-DF2": 0.15, "optB88-vdW": 0.19, "spread": "0.15 eV"}, "top_eV": {"r²SCAN+rVV10": -5.31, "rev-vdW-DF2": -4.62, "optB88-vdW": -4.32, "spread": "0.99 eV (19%)"}, "reaction_energy_eV": {"r²SCAN+rVV10": -5.92, "rev-vdW-DF2": -5.3, "optB88-vdW": -5.03, "spread": "0.89 eV (15%)"}, "vibrations": "calculated", "log10_prefactor_per_second_at_250_C": 12.5, "notes_on_the_results": {"doubts": ["One of its bonds parts where no saddle was located, so its saddle is that of another stage.", "Its reaction energy is that of a lower form of the product, to which no way was calculated."]}}, "log10_rate_of_the_fastest_reaction_per_site_per_second": {"r²SCAN+rVV10": [4.2, 4.1, 4.1], "rev-vdW-DF2": [4.2, 4.1, 4.1], "optB88-vdW": [4.2, 4.1, 4.1], "spread": [0.0, 0.0, 0.0]}, "notes_on_the_results": {"doubts": ["The bound molecule has a bond far longer than in the gas (Mo–C, by 22%), so it's only loosely called whole."]}}, "ZnO": {"cell": "1.08 nm², 114 atoms before the gas, 1×1 k-points and 540 eV", "whole_molecule": {"held_by": "no bond or hydrogen bond, going by distances", "shortest_distances_Å": {"its O to the face's Zn": 3.0}, "bader_charge_of_the_bound_molecule_e": -0.06, "binding_energy_eV": {"r²SCAN+rVV10": -0.59, "rev-vdW-DF2": -0.32, "optB88-vdW": -0.57, "HSE06-D3(BJ)": -0.62, "ωB97M-V": -0.59, "spread": "0.30 eV (51%)"}, "vibrations": "calculated", "desorption": {"log10_prefactor_per_second_at_250_C": 16.9, "log10_rate_constant_per_second": {"r²SCAN+rVV10": [11.2, 12.3, 13.0], "rev-vdW-DF2": ["at once", "at once", "at once"], "optB88-vdW": [11.4, 12.5, "at once"], "HSE06-D3(BJ)": [10.8, 12.0, 12.7], "ωB97M-V": [11.2, 12.3, 13.0]}}}, "fastest_reaction_by_r²SCAN+rVV10_at_250_C": {"equation": "Mo(CO)₆ → MoC₆O₆*, with new covalent bonds, and then H₂O leaves to the gas, having formed from the face's own OH groups", "doubts": ["Some of these results are doubtful; see the notes after them."], "sort": "a reaction in which the face's O–H bond parts", "lengths_at_its_top_Å": {"O–H, parting": 0.98, "C–O, forming": 1.87}, "barrier_eV": {"r²SCAN+rVV10": 0.29, "rev-vdW-DF2": 0.24, "optB88-vdW": 0.27, "HSE06-D3(BJ)": 0.3, "ωB97M-V": 0.49, "spread": "0.25 eV (86%)"}, "top_eV": {"r²SCAN+rVV10": -0.3, "rev-vdW-DF2": -0.08, "optB88-vdW": -0.3, "HSE06-D3(BJ)": -0.32, "ωB97M-V": -0.1, "spread": "0.24 eV (80%)"}, "reaction_energy_with_the_by_product_in_the_gas_eV": {"r²SCAN+rVV10": -0.34, "rev-vdW-DF2": -0.12, "optB88-vdW": -0.22, "HSE06-D3(BJ)": -0.52, "spread": "0.40 eV (118%)"}, "desorption_barrier_of_the_by_product_eV": {"r²SCAN+rVV10": 1.11, "rev-vdW-DF2": 1.02, "optB88-vdW": 1.06, "HSE06-D3(BJ)": 1.11, "spread": "0.09 eV (8%)"}, "vibrations": "calculated", "log10_prefactor_per_second_at_250_C": 12.0, "notes_on_the_results": {"doubts": ["Its by-product was taken away and the rest relaxed. A short scan of any bond that held it met nothing harder than the reaction itself, but no saddle was searched for, so the rate is an upper limit.", "Its reaction energy is that of a lower form of the product, to which no way was calculated."]}}, "log10_rate_of_the_fastest_reaction_per_site_per_second": {"r²SCAN+rVV10": [1.8, 1.2, 0.9], "rev-vdW-DF2": [-0.9, -0.9, -0.9], "optB88-vdW": [1.7, 1.2, 0.8], "HSE06-D3(BJ)": [2.0, 1.4, 1.1], "spread": [2.9, 2.3, 2.0]}, "other_reactions": [{"equation": "Mo(CO)₆ → Mo(CO)₅* + CO", "r²SCAN+rVV10": {"top_eV": 0.33, "reaction_energy_with_the_by_product_in_the_gas_eV": -0.2}}]}}, "co_reactant_on_the_clean_surface": {"Mo(110)": {"cell": "1.12 nm², 64 atoms before the gas, 3×3 k-points and 510 eV", "whole_molecule": {"held_by": "2 bonds between its H and the face's Mo", "shortest_distances_Å": {"its H to the face's Mo": 1.88}, "its_most_stretched_bond": "H–H, by 17%", "bader_charge_of_the_bound_molecule_e": -0.17, "binding_energy_eV": {"r²SCAN+rVV10": -0.5, "rev-vdW-DF2": -0.4, "optB88-vdW": -0.35, "spread": "0.15 eV (30%)"}, "vibrations": "calculated", "desorption": {"log10_prefactor_per_second_at_250_C": 14.5, "log10_rate_constant_per_second": {"r²SCAN+rVV10": [9.2, 10.2, 10.9], "rev-vdW-DF2": [10.3, 11.1, 11.7], "optB88-vdW": [10.9, 11.6, 12.1], "spread": [1.7, 1.4, 1.2]}}}, "fastest_reaction_by_r²SCAN+rVV10_at_250_C": {"equation": "H₂ → H* + H*", "sort": "scission of its H–H bond", "lengths_at_its_top_Å": {"H–H, parting": 1.06}, "bader_charge_of_the_gas's_atoms_at_its_end_e": -0.98, "barrier_eV": {"r²SCAN+rVV10": 0.05, "rev-vdW-DF2": 0.07, "optB88-vdW": 0.08, "spread": "0.03 eV"}, "top_eV": {"r²SCAN+rVV10": -0.45, "rev-vdW-DF2": -0.34, "optB88-vdW": -0.27, "spread": "0.18 eV (40%)"}, "reaction_energy_eV": {"r²SCAN+rVV10": -1.62, "rev-vdW-DF2": -1.41, "optB88-vdW": -1.33, "spread": "0.29 eV (18%)"}, "vibrations": "calculated"}, "log10_rate_of_the_fastest_reaction_per_site_per_second": {"r²SCAN+rVV10": [6.3, 6.2, 6.2], "rev-vdW-DF2": [6.3, 6.2, 6.1], "optB88-vdW": [6.2, 6.2, 6.1], "spread": [0.1, 0.0, 0.1]}}}, "comparison": {"about": "These are calculated steps on ideal slabs, and no forecast of whether or where a film grows, even where the methods agree. A rule that we built on such steps called 22 of 50 published cases of selective deposition rightly (44%), where always saying “no selectivity” gets 25. What follows comes from the same states as the rates above. The precursor's uptake is how often an empty site gains it for at least a second. Where the bound molecule stays that long, every collision is assumed to count, less any that a calculated saddle before that state turns back. Otherwise it's the collisions times the chance of its likeliest reaction that leaves its central atom there. It has a range where a product can fall back or carry that atom off, or where the whole molecule, if it ignored its neighbours, would fill most sites but leaves within a second, as the further step that uses that state up takes a second or no time. Where r²SCAN+rVV10 has a by-product leave within that second, its calculated exit is the further step, and gives no range.", "log10_of_the_precursor's_uptake_on_Mo(110)_over_that_on_ZnO": {"r²SCAN+rVV10": [2.4, 2.9, 3.2], "rev-vdW-DF2": [5.1, 5.1, 5.0], "optB88-vdW": [2.5, 3.0, 3.3], "spread": [2.7, 2.2, 1.8]}, "at_250_C": "By r²SCAN+rVV10, on Mo(110) the precursor binds by 5.4 eV and stays, and is assumed to be taken up at every collision, which is an upper limit, as any barrier on its way in is left out. On Mo(110) its bound state already has a bond far longer than in the gas, and so is partly reacted. On ZnO the precursor is taken up by reacting (Mo(CO)₆ → MoC₆O₆*, with new covalent bonds, and then H₂O leaves to the gas, having formed from the face's own OH groups), at about 10^1 s⁻¹. On ZnO part of that reaction's way has no calculated top, so the rate may be too high. Its calculated uptake is at least tenfold faster on Mo(110) by all 3 methods. It's over 1 s⁻¹ on both by r²SCAN+rVV10 and optB88-vdW."}, "run_times": {"about": "Measured hours of all the calculations that this pair draws on, most of which other records share. A card is a GPU.", "programs": ["dft", "dft", "PET-MAD-S 1.6.0", "simple-dftd3 1.7"], "r²SCAN+rVV10": {"core_hours": 248.66}, "rev-vdW-DF2": {"core_hours": 18.42}, "optB88-vdW": {"core_hours": 18.79}, "HSE06-D3(BJ)": {"core_hours": 27.33, "card_hours": 0.01}, "ωB97M-V": {"core_hours": 85.7, "card_hours": 0.01}, "searches, and other runs": {"core_hours": 86.98, "card_hours": 0.07}}}